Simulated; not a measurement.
{"material": "amorphous Ni₄₈Zr₂₇P₂₅", "nominal_atomic_percent": {"Ni": 48.0, "P": 25.0, "Zr": 27.0}, "how_its_cells_were_made": "The learned potential PET-MAD-S 1.6 cooled 6 melts of about 100 atoms (starting temperature 2000 to 2300 K) at 22 to 25 K/ps, with its pressure corrected to DFT's, to 45% of their starting temperature, and then to 300 K in a few ps. VASP, in r²SCAN at one k-point, without spin, then relaxed each glass's atoms and volume at 0 K. So fast a quench leaves more disorder than a real glass has, and the composition may really crystallise or unmix.", "cell": "Number 3 of 6. One cell's values scatter about the glass's.", "atoms_in_the_cell": {"Ni": 46, "P": 24, "Zr": 26}, "structure": {"method": "A learned potential's quench, relaxed in r²SCAN by VASP.", "cubic_cell_side_angstrom": 11.044, "positions_angstrom": {"Ni": [[9.23, 9.44, 3.25], [6.74, 8.38, 8.78], [6.74, 8.39, 3.4], [7.24, 4.49, 8.91], [9.7, 5.49, 4.08], [2.68, 2.5, 1.46], [1.34, 10.76, 7.29], [3.23, 2.86, 5.99], [8.74, 7.08, 7.36], [2.45, 6.91, 8.8], [9.77, 1.39, 9.89], [10.42, 7.58, 2.41], [8.71, 5.65, 1.73], [0.38, 9.85, 4.86], [1.61, 4.64, 3.01], [2.97, 8.52, 2.91], [5.99, 0.17, 6.22], [9.78, 4.99, 8.36], [3.17, 9.65, 8.45], [5.14, 1.55, 1.53], [4.99, 9.94, 3.96], [7.39, 10.76, 4.24], [0.92, 5.77, 7.33], [5.85, 2.58, 5.29], [0.23, 1.88, 0.95], [2.07, 9.76, 0.75], [4.02, 0.92, 4.98], [10.35, 3.46, 2.77], [3.09, 4.9, 0.58], [0.94, 9.13, 9.64], [2.71, 5.14, 5.45], [3.95, 2.66, 10.44], [8.3, 8.16, 1.38], [9.28, 8.9, 9.06], [10.79, 7.01, 9.24], [4.73, 7.58, 7.42], [7.97, 1.39, 5.72], [6.79, 2.33, 7.64], [9.63, 7.91, 5.11], [6.22, 7.83, 0.23], [1.52, 1.11, 5.09], [0.19, 3.1, 8.46], [7.1, 4.61, 0.31], [0.89, 5.13, 9.88], [7.32, 6.44, 5.06], [3.9, 7.41, 0.83]], "P": [[7.73, 9.31, 10.57], [2.95, 8.45, 10.21], [5.09, 8.83, 2.02], [5.27, 9.8, 7.84], [3.14, 6.16, 2.52], [5.23, 3.39, 8.83], [8.43, 7.15, 3.32], [9.08, 1.44, 1.01], [2.78, 6.98, 6.6], [5.12, 3.72, 1.04], [1.28, 2.38, 3.12], [1.67, 1.94, 7.24], [10.84, 5.44, 2.06], [10.51, 10.63, 8.79], [3.41, 0.63, 0.51], [6.24, 4.64, 4.41], [6.73, 6.42, 7.78], [9.18, 10.16, 5.43], [10.2, 6.02, 6.15], [9.35, 2.79, 4.63], [0.79, 9.23, 2.66], [8.85, 2.88, 8.55], [1.54, 3.33, 10.79], [5.7, 1.05, 3.63]], "Zr": [[1.61, 0.88, 9.74], [0.22, 8.45, 7.2], [5.97, 5.99, 2.1], [8.39, 6.63, 10.15], [7.2, 10.66, 1.75], [7.74, 10.98, 8.3], [7.5, 2.98, 2.71], [4.58, 7.11, 4.49], [3.98, 3.58, 3.56], [6.96, 8.79, 6.04], [2.65, 0.13, 2.96], [8.17, 4.24, 6.3], [9.81, 3.93, 10.98], [5.01, 10.0, 10.53], [10.23, 10.0, 0.47], [0.61, 3.73, 5.48], [1.17, 7.06, 0.53], [4.23, 1.21, 7.77], [5.03, 5.96, 9.91], [2.66, 4.07, 8.44], [5.02, 4.79, 6.67], [1.18, 7.01, 4.36], [3.14, 9.59, 5.84], [10.21, 0.75, 3.36], [6.94, 2.22, 10.53], [10.25, 1.21, 6.74]]}}, "density": {"method": "The volume that VASP's r²SCAN gave after the learned potential's quench.", "known_error": "Against 31 measured amorphous metals it was 3% high on average, and its root-mean-square error in a change was 9%.", "g_per_cm3": 7.17}, "resistivity": {"method": "Calculated by the Kubo–Greenwood formula, in r²SCAN without spin, by our plane-wave PAW DFT code, at 500 eV on a shifted 3×3×3 mesh. The formula's delta function is broadened to a half-width of 0.1 eV at 1/e of its height. The conductivity is averaged over the axes. The structure is VASP's relaxed one, with no thermal motion, so the temperature enters only by the Fermi function. Spin–orbit coupling, localisation beyond the cell, and a real sample's impurities, voids and surfaces are left out.", "known_error": "It narrowly missed our bar on 93 measured amorphous metals with under 40% of Mn, Fe and Co. It was about 10% low on average, and the root-mean-square error of the logarithm was 26% (32% among films), against 53% for one constant. By a split made afterwards, the 71 that are based on transition metals give 21% against 28%, with 83% of clearly different pairs in the right order, where our bar is 85%. All ten that measure over 300 µΩ cm came out at 0.4 to 0.7 of that. Only one of the 93 held nitrogen, and none was a boride or phosphide of an early transition metal.", "at_300_k_microohm_cm": 238.0, "at_other_broadenings_microohm_cm": {"0.05 eV": 246.0, "0.2 eV": 227.0, "0.4 eV": 216.0}, "notes_on_the_results": {"cautions": ["The ten checked alloys that were calculated at over 200 µΩ cm came out at 0.5 to 1.4 of their measured values, and mostly too low."]}}, "density_of_states": {"method": "Our sums over the same levels, in r²SCAN without spin, by our plane-wave PAW DFT code, each broadened by exp(−x²/s²) with s = 0.15 eV, and counting both spins.", "known_error": "It wasn't checked against measurements. A measured Sommerfeld coefficient is larger than the bare one, by the electrons' coupling to vibrations and spins.", "at_the_fermi_level_per_ev_and_atom": 0.56}, "run_times": ["r²SCAN ground state and Kubo–Greenwood sums in our DFT code (96 atoms): 186 s on 16 vCPUs (AMD EPYC)."]}